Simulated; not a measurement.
{"formula": "U2Ga3Al", "space_group": "P6_3/mmc", "property": "orbital make-up of the electronic states", "method": {"name": "r²SCAN, with Löwdin's projections of the states", "program": "our DFT code", "known_error": "In our tests on 61 crystals, our DFT code and VASP agreed within 0.05 eV on a centre and 1 point on a share nine times in ten, but another choice of orbitals often changes a share by 10 to 60% of itself, and typically moves a centre by 0.1 eV, or by 0.3 for an early metal's d and 0.7 for a metal's p."}, "notes": ["Our DFT code projects the states on free atoms' orbitals, made orthogonal by Löwdin's method, and our own script averages over energy, so counts and shares are approximate.", "A shell's centre is the mean energy of the middle 80% of its filled states, over all its element's atoms, and its marks are the means around their 10% and 90% points. Its count includes its share of the bonds, so a formally empty shell has one too.", "Energies are from the Fermi level, and states are counted down to −12 eV, or −17 for U 6d, Ga 4s, Ga 4p and Al 3p. A shell may have gaps between its marks, so its centre is a mean and needn't be a level. Weight in a distant band can pull a mark far out, and the centre too.", "In reality the 5f states of U are much changed by spin–orbit coupling and by correlation, which are left out, so their figures are only a rough guide.", "Densities of states are of both spins, and are converged to about 5%, except beside narrow peaks and in dips. Those at the Fermi level are averaged over about 0.1 eV, so beside a steep edge they take in its tail.", "The rest of the states lies in shells that aren't named, such as most elements' outer s, or in no orbital, as between the atoms. Most metals' empty p shells aren't projected on, so their neighbours' counts and shares take in part of that weight.", "The d shell of U is wide enough to take in part of the neighbours' states, so its weight in the filled states and at the Fermi level can be too high.", "The remaining notes are on the crystal's structure and ground state.", "A partly filled 5f shell has several states in r²SCAN, and a calculation can end in one that is up to 0.1 eV per atom above the lowest, with another gap and another ranking of the magnetic orders. In our tests, r²SCAN's volumes for metals with moments on uranium ran from 4% too small to 7% too large.", "DFT can miss strong correlation in the 5f bands of uranium, so the real states at the Fermi level may be quite different.", "r²SCAN can give a metal moments that are too large, or that the real one lacks, and can choose the wrong order."], "caution": "The crystal's structure or ground state is in some doubt; see the notes after the results.", "structure": {"cell": {"a": 5.681, "c": 8.201}, "sites": [["U", "4f", "1/3", "2/3", 0.0916], ["Ga", "6h", 0.8231, 0.6462, 0.25], ["Al", "2a", 0, 0, 0]], "relaxed_in": "r²SCAN", "starting_structure": "a calculated one from the Alexandria database"}, "values": {"filled_shells": {"U 6d": {"electrons_per_atom": 2.7, "centre_eV": -2.86, "lower_mark_eV": -7.2, "upper_mark_eV": -0.8}, "U 5f": {"electrons_per_atom": 3.0, "centre_eV": -0.8, "lower_mark_eV": -2.1, "upper_mark_eV": -0.4}, "Ga 4s": {"electrons_per_atom": 0.9, "centre_eV": -6.76, "lower_mark_eV": -9.6, "upper_mark_eV": -2.8}, "Ga 4p": {"electrons_per_atom": 2.0, "centre_eV": -3.31, "lower_mark_eV": -7.8, "upper_mark_eV": -0.9}, "Al 3p": {"electrons_per_atom": 1.9, "centre_eV": -3.86, "lower_mark_eV": -8.6, "upper_mark_eV": -1.3}}, "states_at_the_fermi_level_per_eV_per_atom": 0.42, "mean_states_per_eV_per_atom_in_ranges_from_the_fermi_level": {"−1.5 to 0 eV": 0.91, "−0.3 to 0 eV": 0.3, "0 to 0.3 eV": 0.77, "0 to 1.5 eV": 1.26}, "shares_at_the_fermi_level_percent": {"U 5f": 55, "U 6d": 21, "Ga 4p": 9, "Al 3p": 3, "Ga 4s": 2, "the rest": 9}, "states_at_the_fermi_level_per_eV_per_atom_of_its_element": {"U 6d": 0.26, "U 5f": 0.69, "Ga 4s": 0.017, "Ga 4p": 0.079, "Al 3p": 0.083}}, "ground_state": {"method": "r²SCAN", "program": "our DFT code", "energy_above_hull_meV_per_atom": 19, "magnetic_order": "antiferromagnetic"}, "notes_on_the_results": {"notes": ["Within 1.5 eV of the Fermi level the density of states, per eV and atom and averaged over about 0.1 eV, is highest (2.12) at the upper end of that range. Within 1.5 eV of the Fermi level it is lowest (0.29) at −0.15 eV.", "The remaining notes are on the crystal's structure and ground state.", "The ground state's moments on uranium are the spins alone, without the orbital moments that spin–orbit coupling brings. The real moments on uranium, and their order, may be quite different, and in many such metals they vanish."]}, "run_times": {"this_property": ["Our DFT code, r²SCAN single point with density of states (12 atoms, 245 k-points, 1,568-point k-mesh for the density of states, spin-polarised): 3.8 min on 16 vCPUs (Intel Xeon)."]}}